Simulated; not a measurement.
{"formula": "NiSi", "space_group": "Pnma", "property": "relaxed structure and ground state", "method": {"name": "LDA", "program": "dft", "in_general": "The crystal is relaxed with density functional theory in a plane-wave PAW code, using LDA, the local density approximation, with spin. DFT starts from a learned potential's guess (PET-MAD or PET-OMat) where that lies near the starting structure, and from the starting structure too where the guess goes far. A few collinear magnetic orders are tried wherever a moment survives, and the relaxation keeps the starting symmetry unless such an order lowers it. All this is at 0 K, for perfectly ordered crystals, without zero-point energy, spin–orbit coupling, a Hubbard U or long-range dispersion forces.", "caveats": ["Its PAW files were made for PBE, and in tests two programs' LDA formation energies typically differed by 0.01 eV per atom, and by 0.02 in oxides."]}, "values": {"volume_Å3_per_atom": 11.51, "density_g_per_cm3": 6.26, "formation_energy_eV_per_atom": -0.612, "band_gap_eV": 0.0, "magnetic_order": "none"}, "structure": {"cell": {"a": 5.057, "b": 3.333, "c": 5.466}, "sites": [["Ni", "4c", 0.0092, 0.25, 0.1874], ["Si", "4c", 0.1799, 0.25, 0.5872]], "relaxed_in": "LDA", "starting_structure": "a measured one from the Crystallography Open Database", "before_relaxation": {"space_group": "Pnma", "cell": {"a": 5.173, "b": 3.338, "c": 5.605}, "sites": [["Ni", "4c", 0.0078, 0.25, 0.1875], ["Si", "4c", 0.1787, 0.25, 0.5825]]}}, "measured": ["Measured at an unlisted temperature: a = 5.173 Å, b = 3.338 Å and c = 5.605 Å (Lord et al., Journal of Applied Crystallography, 2015; COD 2300558). The relaxed volume is 4.8% smaller. In the measured cell, the relaxed fractional coordinates put every atom within 0.03 Å of its measured place."], "notes_on_the_results": {"notes": ["Relaxed NiSi: space group Pnma, 8 atoms in the primitive cell, 11.51 Å³ per atom, 6.26 g/cm³", "Neighbours: Ni has 6 Si at 2.24 to 2.36 Å and 4 Ni (2 at 2.62 and 2 at 2.64 Å). Si has 6 Ni at 2.24 to 2.36 Å and 2 Si at 2.65 Å.", "Formation energy: −0.612 eV per atom, from ferromagnetic fcc Ni (space group Fm-3m) and Si (space group Fd-3m).", "Magnetism: no moments. No lower state came from starting with parallel spins.", "Band gap (LDA): none, so it is a metal. The density of states at the Fermi level, averaged over about 0.1 eV, is 0.24 per eV per atom."]}, "run_times": {"this_calculation": ["LDA single point, 5 runs (8 atoms): from 6 s (350 k-points, light settings) to 26 s (350 k-points, spin-polarised, light settings) on 4 vCPUs (Intel Xeon), summing to 73 s.", "LDA relaxation (8 atoms, 400 k-points, 9 steps): 62 s on 4 vCPUs (Intel Xeon).", "LDA single point with band energies (8 atoms, 480 k-points, bands at 386 k-points): 28 s on 4 vCPUs (Intel Xeon).", "Together these used 11 vCPU-minutes."]}}